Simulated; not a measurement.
{"property": "binding energies and charge levels of a defect pair", "host": "litharge-type SnO", "formula": "SnO", "space_group": "P4/nmm", "defect": "F on a site of O next to Y on a site of Sn", "symbol": "F_O–Y_Sn", "method": "The defects' values and the gaps are calculated by DFT, and not measured. The main ones are the hybrid HSE06's, with r²SCAN's beside them where those were obtained. The program is the DFT code, a plane-wave PAW code, at 420 eV, with one mean-value k-point in each supercell. In every functional the cell is held at r²SCAN's lattice, and the host's sites and the distances between them are r²SCAN's. At each charge r²SCAN relaxed many starts in the small cell (sites, bonds made or broken, spins and random moves), and the best of those in the main cell. HSE06 then relaxed the best few at the charges that might be stable, with further starts where a carrier might settle on one atom. Charged cells have Kumagai and Oba's correction (Phys. Rev. B 89, 195205), by our own code, with the static permittivity. Band edges are the perfect crystal's in the same functional, a hybrid's from a coarse mesh plus r²SCAN's change to a fine one, and they aren't shifted to the measured gap. A hybrid's band edges have the atoms where its own relaxed perfect supercell has them. As a check of the size, r²SCAN's lowest structures were relaxed again in the large cell. There is no spin–orbit coupling, dispersion term or vibrational energy. Each run's spin is collinear and fixed. Open shells with no net spin were tried only on dangling bonds in a covalent crystal, or where some moments had turned over by themselves. Holes on separate anions were mostly tried only with parallel spins, so their net spin is undecided.", "known_error": "Against 60 measured levels of pairs, most of them in Si and none a deep one in an oxide, this method's HSE06 missed by 0.09 eV on average and by at most 0.42, so close levels or spins may be in the wrong order, and 14 of the 60 came out metastable or at or beyond a band's edge. Against 18 measured binding energies HSE06 missed by 0.21 eV on average and by at most 0.74, nearly always binding too strongly. Other functionals' values weren't checked against measurements. Levels in wide-gap oxides and nitrides are probably less sure, since they move with the share of exact exchange. The large cell moved about 95% of r²SCAN's levels and bindings by 0.09 eV or less, though it tends to move a layered host's further. Searching 61 defects again, with three times the random moves, found a lower state in HSE06 for 5 of them, by 0.2 to 0.5 eV, and at 7 of 183 stable charges.", "definitions": "The two parts are nearest neighbours of their kinds of site, except where an atom has left its site and joins them, and an interstitial lies beside its partner or on an atom beside it. A binding energy is the separate parts' energy less the pair's, so it's positive where they attract. At a fixed charge the parts share it in the cheapest way that their counted states allow, which may leave a hole (h⁺) or an electron (e⁻) to the crystal. At a given Fermi level each has its own stable charge, and electrons come and go at that level. A neutral defect is the lowest of its neutral state and its charged ones with their carriers given to the crystal, at the band's edge or self-trapped. Each charge has the lowest sites, shape and spin that were found for it, so a level may join states on unlike sites. Levels are thermodynamic. Stable charges, structures and unlabelled values are HSE06's. A level at or just beyond an edge is of a localised state, and may lie inside the real gap, above all where HSE06's is too narrow. Another functional's values are for the same charges, from its own valence band, and may lie outside its own gap. They're left out where no such state was obtained in it, or its lowest isn't counted. A state isn't counted if a carrier has over 30% of its weight spread on the far half of the atoms, so shallow, hydrogen-like levels are missing, and such a donor or acceptor shows as charged across the gap. Nor is one in which the host breaks down at an extreme charge, by joining its anions with more holes than the parts bring or by further atoms leaving their sites, though most that have a milder charge's shape do count, as do most pairs with v_O at +2. Such states weren't searched in full. A state's energy is its cell's less the perfect cell's, with its electrons exchanged at the valence band's top and no reservoir for its atoms. Its nearest atoms are in Å from its middle. An atom's moment is the spin in its share of the cell, which can be a neighbour's dangling bond's. A small v is a vacancy.", "notes_with_values_in_HSE06_unless_they_name_another_method": ["Some of these results are doubtful; see the notes after them."], "band_gap_eV": {"HSE06": 0.66, "r2SCAN": 0.37}, "binding_energies": {"at_fixed_charge": [{"reaction": "F_O(+1) + Y_Sn(+1) → F_O–Y_Sn(+2)", "binding_eV": {"HSE06": 0.18, "r2SCAN": 0.11, "r2SCAN_in_the_large_cell": 0.14}}, {"reaction": "F_O(+1) + Y_Sn(+1) + 2 e⁻ → F_O–Y_Sn(0)", "binding_eV": {"HSE06": 0.85}}], "by_fermi_level_in_HSE06": [{"fermi_level": "the valence band's top", "reaction": "F_O(+1) + Y_Sn(+1) → F_O–Y_Sn(+2)", "binding_eV": {"HSE06": 0.18}}, {"fermi_level": "mid-gap", "reaction": "F_O(+1) + Y_Sn(+1) + 2 e⁻ → F_O–Y_Sn(0)", "binding_eV": {"HSE06": 0.2}}, {"fermi_level": "the conduction band's bottom", "reaction": "F_O(+1) + Y_Sn(+1) + 2 e⁻ → F_O–Y_Sn(0)", "binding_eV": {"HSE06": 0.85}}], "between_neutral_defects_in_HSE06": {"binding_eV": {"HSE06": 0.85}, "with_their_carriers_in_the_crystal": ["F_O(+1)", "Y_Sn(+1)"]}}, "stable_charges_in_HSE06": [2, 0], "charge_transition_levels": [{"transition": "(+2/0)", "above_valence_band_eV": {"HSE06": 0.32, "r2SCAN": 0.1, "r2SCAN_in_the_large_cell": 0.11}, "below_conduction_band_in_HSE06_eV": 0.34}], "levels_of_metastable_charges_between": [{"transition": "(+2/+1)", "above_valence_band_eV": {"HSE06": 0.41, "r2SCAN": 0.17}, "below_conduction_band_in_HSE06_eV": 0.24}, {"transition": "(+1/0)", "above_valence_band_eV": {"HSE06": 0.22, "r2SCAN": 0.04}, "below_conduction_band_in_HSE06_eV": 0.43}], "parts_alone": {"F_O": {"stable_charges_in_HSE06": [1], "charge_transition_levels": []}, "Y_Sn": {"stable_charges_in_HSE06": [1], "charge_transition_levels": []}}, "states": [{"method": "HSE06", "charge": 2, "stable_for_fermi_levels_eV": [0.0, 0.32], "net_spin_μB": 0, "structure": "One F lies between the sites, with 1 Y at 2.13 Å, 5 Sn at 2.61 to 3.18 Å and 4 O at 2.74 to 3.35 Å. One Y lies on a 4-fold site of Sn, with 1 F at 2.13 Å and 4 O at 2.20 to 2.22 Å. A 4-fold site of O is empty, 2.31 Å from the F and 4.39 Å from the Y. Those two atoms are 2.13 Å apart.", "energy_eV": {"HSE06": 1931.606}, "of_which_Kumagai_Oba_correction_eV": 0.328, "nearest_atoms": ["F -0.23 -0.03 0.04", "Y -0.84 0.01 -1.99", "O 1.09 -0.01 -3.04", "O -0.82 1.99 -2.99", "O -0.87 -1.97 -2.99", "O -2.81 0.03 -3.02", "Sn -0.84 -0.01 3.16", "Sn 3.00 0.04 3.18", "O 2.68 -1.64 1.93", "O 2.74 1.80 1.95", "O -0.60 1.85 2.02", "Sn 1.06 2.23 0.69", "Sn 1.07 -2.21 0.68", "O -0.65 -1.90 1.99"], "next_state_found": {"method": "HSE06", "higher_by_eV": {"HSE06": 0.07}, "net_spin_μB": 0, "structure": "One F lies between the sites, with 1 Y at 2.09 Å, 4 O at 2.72 to 3.49 Å and 5 Sn at 2.75 to 3.19 Å. One Y lies on a 4-fold site of Sn, with 1 F at 2.09 Å and 4 O at 2.21 Å. A 4-fold site of O is empty, 2.50 Å from the F and 4.45 Å from the Y. Those two atoms are 2.09 Å apart."}}, {"method": "HSE06", "charge": 1, "stable_for_fermi_levels_eV": null, "net_spin_μB": 1, "structure": "One F lies between the sites, with 1 Y at 2.09 Å, 4 O at 2.79 to 3.50 Å and 5 Sn at 2.83 to 3.11 Å. One Y lies on a 4-fold site of Sn, with 1 F at 2.09 Å and 4 O at 2.20 to 2.21 Å. A 4-fold site of O is empty, 2.60 Å from the F and 4.48 Å from the Y. Those two atoms are 2.09 Å apart. Its largest moments, in μB, are 0.22 on Sn and 0.20 on Sn.", "energy_eV": {"HSE06": 1932.02}, "of_which_Kumagai_Oba_correction_eV": 0.088}, {"method": "HSE06", "charge": 0, "stable_for_fermi_levels_eV": [0.32, 0.66], "net_spin_μB": 0, "structure": "One F lies between the sites, with 1 Y at 2.07 Å, 5 Sn at 2.78 to 3.18 Å and 4 O at 2.78 to 3.57 Å. One Y lies 0.31 Å from a 4-fold site of Sn, with 1 F at 2.07 Å and 4 O at 2.20 Å. A 4-fold site of O is empty, 2.85 Å from the F and 4.53 Å from the Y. Those two atoms are 2.07 Å apart.", "energy_eV": {"HSE06": 1932.245}, "of_which_Kumagai_Oba_correction_eV": 0, "nearest_atoms": ["F -0.70 -0.01 0.01", "Y -0.62 0.00 -2.06", "Sn 1.31 -1.84 0.96", "Sn 1.31 1.85 0.95", "Sn 3.15 -0.01 3.18", "O -0.60 1.98 -3.00", "O -0.63 -1.98 -3.03", "O -2.61 0.01 -3.00", "O 1.38 -0.02 -2.98", "Sn -0.58 0.00 3.19", "O 3.24 1.92 2.06", "O -0.62 1.93 2.08", "O -0.63 -1.92 2.08", "O 3.26 -1.93 2.06", "Sn -2.52 -1.89 0.94", "O -2.53 0.01 2.11", "Sn -2.51 1.90 0.94"]}], "search": {"charges_tried": [-2, -1, 0, 1, 2], "r2SCAN_relaxations_in_the_small_cell": 375, "r2SCAN_relaxations_in_the_main_cell": 29, "HSE06_relaxations": 7}, "host_crystal": {"lattice": "relaxed in r²SCAN", "primitive_cell_Å": ["3.8076 0.0000 0.0000", "0.0000 3.8076 0.0000", "0.0000 0.0000 4.9395"], "atoms_Å": ["Sn 0.9519 0.9519 1.1471", "Sn 2.8557 2.8557 3.7924", "O 2.8557 0.9519 0.0000", "O 0.9519 2.8557 0.0000"], "static_permittivity_in_r2SCAN_xx_yy_zz": [20.8, 20.8, 11.6], "supercells": {"small": {"atoms": 72, "nearest_image_Å": 11.3}, "main": {"atoms": 120, "nearest_image_Å": 13, "matrix": [[-1, -2, 2], [2, 1, 2], [-2, 3, 0]], "k_point": [0.23, -0.23, -0.25]}, "large": {"atoms": 240, "nearest_image_Å": 17}}}, "notes_on_the_results": {"notes_with_values_in_HSE06_unless_they_name_another_method": ["F_O–Y_Sn(+2) has rearranged so that its parts' sites are 4.24 Å apart, against 2.22 Å for the nearest such sites, so its binding and levels aren't those of a plain pair on nearest sites. One on neighbouring sites was 0.36 eV higher.", "F_O–Y_Sn(0) has rearranged so that its parts' sites are 4.24 Å apart, against 2.22 Å for the nearest such sites, so its binding and levels aren't those of a plain pair on nearest sites."]}, "run_times": ["search of many r²SCAN relaxations, four at a time, in the small cell, 9 runs (72 atoms): 539 to 3,085 s each on 16 vCPUs (AMD EPYC).", "r²SCAN relaxation, in the main cell, 30 runs: 53 to 307 s each on 8 vCPUs (AMD EPYC, Intel Xeon).", "HSE06 band edges, in the primitive cell (4 atoms): 7 s on 32 vCPUs (AMD EPYC).", "r²SCAN band edges, in the primitive cell, 2 runs (4 atoms): 6 to 8 s each on 32 vCPUs (AMD EPYC).", "HSE06 relaxation, in the main cell, 8 runs: 6 to 12 s each on one H100.", "r²SCAN relaxation, in the large cell, 3 runs: 5 to 7 s each on one H100.", "HSE06 band edges, in the primitive cell (4 atoms): 12 s on 16 vCPUs (Intel Xeon)."]}